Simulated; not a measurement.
{"formula": "CsYbI3", "space_group": "Pnma", "property": "spin–orbit splittings at the band edges", "method": {"name": "r²SCAN with spin–orbit coupling", "program": "dft", "known_error": "In our tests on 11 semiconductors with no atom heavier than tellurium, r²SCAN's split-off energies were typically 5% under the measured ones (in Carrier and Wei, arXiv:cond-mat/0403409), while its gaps are usually too narrow, and its spin splittings have had only one test against measurement (Sakano et al., arXiv:1205.3005)."}, "notes": ["The bands, and so the gap, were made self-consistent with spin–orbit coupling, with no atom moved.", "The crystal has an inversion, which with time reversal keeps every level twofold, so no band's spins are split.", "The remaining notes are on the crystal's structure and ground state.", "r²SCAN binds trivalent Yb too weakly, by about 0.6 eV for each Yb atom beyond its usual error, and divalent YbCl₂ by 0.4, in our tests against measurement.", "r²SCAN puts ytterbium's filled 4f states too high, so the real gap may be much wider than r²SCAN's.", "With spin–orbit coupling a gap in r²SCAN+rVV10 is usually too narrow, so it needn't be nearer the real one than the gap without."], "caution": "The crystal's structure or ground state is in some doubt; see the notes after the results.", "values": {"r²SCAN_gap_without_the_coupling_eV": 1.38, "r²SCAN_gap_with_the_coupling_eV": 0.81, "valence_top_at": "Γ", "conduction_bottom_at": "Γ", "valence_spin_splitting_meV": 0, "valence_spin_splitting_coefficient_α_eV_Å": 0, "conduction_spin_splitting_meV": 0, "conduction_spin_splitting_coefficient_α_eV_Å": 0}, "structure": {"cell": {"a": 8.636, "b": 12.192, "c": 8.382}, "sites": [["Cs", "4c", 0.0601, 0.25, 0.4805], ["Yb", "4a", 0, 0, 0], ["I", "4c", 0.5016, 0.25, 0.5598], ["I", "8d", 0.2021, 0.5296, 0.6998]], "relaxed_in": "r²SCAN+rVV10", "starting_structure": "a calculated one from the Materials Project"}, "ground_state": {"method": "r²SCAN+rVV10", "program": "dft", "energy_above_hull_meV_per_atom": 18, "magnetic_order": "none"}, "notes_on_the_results": {"notes": ["Without the coupling, neither edge is a threefold level that lies clear of the other bands, so no split-off energy is given.", "The remaining notes are on the crystal's structure and ground state.", "The crystal lies 18 meV per atom above another structure of this formula, one from our own calculations in space group Pnma too but with its atoms arranged differently.", "The ground state's band edges weren't searched for again with spin–orbit coupling, so its gap with that may be too wide."]}, "run_times": {"this_property": ["r²SCAN single point (20 atoms, 18 k-points): 41 s on 4 vCPUs (AMD EPYC).", "r²SCAN single point (20 atoms, 54 k-points): 17 s on 16 vCPUs (AMD EPYC).", "r²SCAN single point with band energies (20 atoms, 18 k-points, bands at 47 k-points): 33 s on 16 vCPUs (AMD EPYC).", "r²SCAN single point with band energies (20 atoms, 18 k-points, bands at 4 k-points): 38 s on 4 vCPUs (AMD EPYC).", "r²SCAN+SOC single point with band energies (20 atoms, 18 k-points, with a search for the band edges over many further k-points): 61 s on 16 vCPUs (AMD EPYC).", "Together these used 35 vCPU-minutes."]}}